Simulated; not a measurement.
{"material": "amorphous Si₅₈B₃₂P₁₀ oxide", "nominal_atomic_percent": {"B": 11.07, "O": 65.4, "P": 3.46, "Si": 20.07}, "how_its_cells_were_made": "The learned potential PET-MAD-S 1.6 cooled 6 melts of about 99 atoms (starting temperature 3900 to 4500 K) at 110 to 120 K/ps, with its pressure corrected to DFT's, to 45% of their starting temperature, and then to 300 K in a few ps. VASP, in r²SCAN+rVV10 without spin, then relaxed each glass's atoms and volume at 0 K. Springs kept the hot anions from pairing. So fast a quench leaves more disorder than a real glass has, and the composition may really crystallise or unmix.", "cell": "Number 2 of 6. One cell's values scatter about the glass's.", "atoms_in_the_cell": {"B": 10, "O": 63, "P": 4, "Si": 19}, "structure": {"method": "A learned potential's quench, last relaxed in r²SCAN+rVV10 by our DFT code.", "cubic_cell_side_angstrom": 11.182, "positions_angstrom": {"B": [[1.1, 1.65, 8.13], [0.52, 3.04, 1.97], [10.0, 7.31, 3.4], [5.03, 1.06, 6.89], [6.34, 4.48, 0.98], [10.03, 9.65, 3.04], [1.13, 9.37, 7.63], [7.95, 8.51, 3.33], [10.73, 4.89, 3.63], [5.76, 8.61, 2.2]], "O": [[8.33, 3.35, 0.42], [6.14, 3.8, 7.38], [2.05, 9.43, 6.63], [0.26, 3.91, 2.98], [1.44, 4.51, 9.64], [1.32, 0.33, 4.68], [1.72, 2.74, 5.41], [5.94, 8.63, 7.52], [9.69, 1.38, 10.96], [4.74, 0.26, 7.96], [0.87, 1.75, 2.23], [0.6, 1.11, 6.97], [5.53, 3.57, 0.34], [2.14, 7.79, 2.22], [10.98, 9.26, 7.4], [5.32, 1.2, 10.36], [3.94, 8.03, 5.96], [10.68, 10.77, 2.67], [3.2, 2.77, 10.53], [10.03, 10.4, 9.62], [3.81, 2.67, 3.81], [6.33, 1.38, 6.55], [3.85, 4.18, 6.02], [8.63, 7.33, 3.55], [0.16, 7.84, 0.59], [6.23, 8.17, 0.98], [8.54, 2.78, 3.57], [3.91, 10.12, 10.04], [2.23, 10.59, 2.13], [1.56, 7.24, 5.43], [3.66, 7.88, 8.61], [4.04, 1.61, 1.44], [0.58, 1.25, 9.31], [8.65, 9.67, 3.1], [3.89, 4.39, 8.63], [8.72, 7.34, 0.47], [6.58, 8.54, 3.29], [5.17, 6.17, 7.24], [6.17, 1.78, 2.9], [8.41, 9.11, 8.04], [6.4, 3.51, 4.82], [10.06, 4.53, 4.77], [10.58, 1.92, 5.01], [6.62, 5.65, 0.31], [1.57, 9.47, 8.94], [4.5, 9.09, 2.24], [10.69, 8.49, 3.32], [1.69, 5.87, 0.66], [2.75, 9.25, 4.3], [2.12, 2.53, 8.1], [6.97, 7.61, 9.74], [0.57, 11.08, 0.34], [4.28, 0.07, 3.59], [2.49, 8.03, 10.91], [10.16, 7.77, 9.44], [3.97, 1.56, 6.19], [8.48, 2.91, 6.23], [10.69, 6.15, 3.16], [6.51, 10.22, 9.53], [6.7, 4.33, 2.3], [0.46, 3.45, 0.65], [10.49, 5.57, 10.79], [9.44, 3.2, 9.19]], "P": [[0.81, 1.46, 5.44], [1.65, 7.42, 0.91], [2.47, 8.38, 5.52], [9.13, 2.75, 10.54]], "Si": [[0.72, 4.83, 11.03], [5.13, 11.05, 9.48], [4.75, 4.63, 7.29], [3.41, 9.98, 3.04], [4.57, 1.51, 2.95], [6.87, 2.89, 6.26], [9.91, 9.14, 8.62], [10.86, 0.38, 10.31], [6.96, 3.12, 3.33], [2.94, 8.9, 9.63], [2.67, 3.55, 9.24], [0.83, 0.16, 1.94], [3.37, 2.8, 5.35], [9.42, 3.05, 4.91], [7.12, 7.16, 0.11], [6.97, 8.88, 8.73], [4.57, 2.31, 0.09], [10.13, 7.13, 10.91], [4.66, 7.67, 7.35]]}}, "density": {"method": "The volume that VASP's r²SCAN+rVV10 gave after the learned potential's quench.", "known_error": "It was 4% from the measured density (root mean square) in 45 oxide glasses and dense films.", "g_per_cm3": 2.11}, "thermal_conductivity": {"method": "Calculated by the harmonic theory of Allen and Feldman, in r²SCAN+rVV10 without spin, by our plane-wave PAW DFT code. That relaxed the cell's atoms again at its volume, to 0.003 eV/Å, and found its force constants by perturbation theory, at 500 eV and Γ. They were interpolated to 4×4×4 wavevectors, with the long-ranged forces of the Born charges. A mode's diffusivity sums its couplings to the others by the heat flux, and we gave that sum's delta function a Gaussian's standard deviation of 1.7 meV, which is four spacings of the lower half of the modes. The modes have Bose–Einstein statistics, and the structure is frozen at every temperature. Anharmonicity, the long free paths of sound waves, any electrons' heat and a film's interfaces are left out.", "known_error": "It usually reads low, and it failed its check on films. For about 55 bulk oxide glasses at room temperature, it gave a median 0.8 of the measured value, and 0.65 to 1.1 for eight in ten. About a quarter of those were measured as diffusivities, which we multiplied by our own heat capacities. For 19 oxide and nitride films the median was 0.8 too, but that range was 0.5 to 1.6, and it predicted the changes between one laboratory's films no better than assuming none. In–Zn and In–Ga–Zn oxides read 0.45 to 0.75, and no oxide of Hf or Zr could be checked. Other temperatures are nearly unchecked, and the cold values can be much lower still, as Si₃N₄'s was at 100 K.", "cautions": ["Some of these results are doubtful; see the notes after them."], "at_300_k_w_per_m_k": 0.738, "along_x_y_and_z_at_300_k_w_per_m_k": [0.791, 0.731, 0.693], "by_temperature_w_per_m_k": {"100 K": 0.379, "150 K": 0.513, "200 K": 0.61, "250 K": 0.683, "300 K": 0.738, "400 K": 0.819, "500 K": 0.872, "600 K": 0.909}, "notes_on_the_results": {"cautions": ["In this cell, some interpolated modes away from Γ are imaginary, and are left out."]}}, "dielectric_response": {"method": "Perturbation theory in r²SCAN+rVV10 by our DFT code, on a shifted 2×2×2 mesh, with the ions' part from the harmonic modes at Γ. One soft mode can dominate that part in a cell.", "known_error": "These weren't themselves checked against measurements. In 356 oxide cells both constants were a median 2% above those of a method in VASP, whose static constant erred by about 25% against measured oxides. That one was 1.6 to 1.8 times too high for five of nine films with much La or Zr, and only 0.4 to 0.6 of the four highest measured constants, those of Nb₂O₅, SrTa₂O₆, LaLuO₃ and a bismuth borate.", "electronic_dielectric_constant": 2.13, "static_dielectric_constant": 3.8, "mean_born_charges_e": {"B": 2.27, "O": -1.55, "P": 3.21, "Si": 3.28}}, "run_times": ["r²SCAN+rVV10 relaxation, perturbation theory with a field and Allen–Feldman sums in our DFT code (96 atoms): 404 s on 16 vCPUs (AMD EPYC)."]}